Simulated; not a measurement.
{"formula": "SrFe(TeO3)2", "space_group": "C2/c", "property": "magnetic ground state among collinear orders", "method": {"name": "r²SCAN+U (U = 2.5 eV on Fe)", "program": "dft", "known_error": "On oxides and halides with a U in our tests, it told rightly whether a magnet has a net moment or is an antiferromagnet in 158 of 184, missed measured ordered moments by 0.3 μB on average, and gave an order to 10 of 11 that really have none. Its competing phases and elements may have used any of our builds. Put on one zero, their energies agreed within 0.13 meV per atom in nine of ten, but about one magnetic run in fifty ended in another state."}, "notes": ["The moments are spins alone, and a site's is that within a sphere whose radius is about 0.4 of its atom's shortest bond.", "The values with spin–orbit coupling rest on a further run, with no atom moved and the spins started along c. All the others leave it out.", "In our tests on oxides, the gap in r²SCAN with a U missed measured ones by 0.5 eV on average, and was about as often too wide as too narrow."], "caution": "Some of these results are doubtful; see the notes after them.", "structure": {"cell": {"a": 9.093, "b": 12.911, "c": 7.581, "beta": 124.59}, "sites": [["Sr", "4e", 0, 0.0547, 0.25], ["Fe", "4e", 0, 0.7786, 0.25], ["Te", "8f", 0.15, 0.4046, 0.1626], ["O", "8f", 0.0908, 0.1102, 0.6291], ["O", "8f", 0.1548, 0.3346, 0.955], ["O", "8f", 0.1729, 0.4608, 0.587]], "relaxed_in": "r²SCAN+U (U = 2.5 eV on Fe)", "starting_structure": "a calculated one from the Alexandria database"}, "values": {"magnetic_order": "antiferromagnetic", "kind_of_order_is_decided_in_this_method": true, "net_moment_μB_per_formula_unit": 0.0, "site_moments_μB": {"Fe": [3.38, -3.38]}, "with_spin_orbit": {"sizes_of_spin_moments_μB": {"Fe": 3.38}}, "without_it_on_the_same_k_points": {"sizes_of_spin_moments_μB": {"Fe": 3.38}}, "list_of_orders": [{"order": "spins opposed in all of the Fe–Fe pairs at 4.00 Å and half at 6.86 Å", "energy_meV_per_magnetic_atom": -6.5}, {"order": "spins opposed in all of the Fe–Fe pairs at 4.00 Å and none at 6.86 Å", "energy_meV_per_magnetic_atom": -6.5}, {"order": "the ground state's order (spins opposed in all of the Fe–Fe pairs at 4.00 Å and all at 6.86 Å)", "energy_meV_per_magnetic_atom": -6.4}, {"order": "spins opposed in half of the Fe–Fe pairs at 4.00 Å and half at 6.86 Å", "energy_meV_per_magnetic_atom": -3.3}, {"order": "parallel spins", "energy_meV_per_magnetic_atom": 0}]}, "ground_state": {"method": "r²SCAN+U", "program": "dft", "energy_above_hull_meV_per_atom": 172}, "notes_on_the_results": {"notes": ["By their coarse meshes of k-points, the list's energies can be several meV off.", "The crystal's relaxation moved far from the starting structure.", "Spins are opposed in all of the Fe–Fe pairs at 4.00 Å. The spins form alternating (001) layers, 3.1 Å apart.", "This is the lowest state found from ten collinear starts. The list's distances and energies, per Fe, are from rougher runs with fewer k-points, on the structure relaxed from parallel spins. With the full k-points, and relaxed only where that promised a gain, this state lies 6.4 meV per Fe below parallel spins. Relaxing this order promised next to no gain, so its structure is the one to which the parallel start relaxed. The order that is lowest in the list has no final run to set against this one, so the pattern of the opposed spins is in doubt. The list leaves out further states, from −3.3 up.", "The electrons with a U may settle in several states, and this is the lowest that a search found in this cell."]}}